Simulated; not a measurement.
{"formula": "CoZn4", "space_group": "I4/m", "property": "magnetocrystalline anisotropy and orbital moments", "method": {"name": "r²SCAN with spin–orbit coupling, in the projected form, by second variation, summed by tetrahedra", "program": "dft", "known_error": "On 20 ferromagnetic metals in our tests, given their measured structures and orders, it had the measured easy direction for 16 and the anisotropy constant within a factor of two for 10, but another order can reverse its sign. r²SCAN has no unique form for spins that can tilt. On 60 random magnets with small cells, in the DFT code but with smearing, older PAW data and coarser k-meshes, the spin–orbit part in its multicollinear form, which we trust less, differed from the projected form's by a median of 21%, and had the other sign for 6. In the projected form, second variation came within 10% of self-consistent runs for 56 of the 58 of those that had both."}, "notes": ["The anisotropy is for 0 K, and includes the dipolar energy. We haven't tested the orbital moments against measurements.", "The remaining notes are on the crystal's structure and ground state.", "r²SCAN puts the magnetic metals Cr, Fe and Co too low in energy beside many of their compounds, so one that has been made can seem unstable, most of all where that element is among its competing phases.", "r²SCAN can give a metal moments that are too large, or that the real one lacks, and can choose the wrong order."], "structure": {"cell": {"a": 6.089, "c": 3.496}, "sites": [["Co", "2a", 0, 0, 0], ["Zn", "8h", 0.2082, 0.4002, 0]], "relaxed_in": "r²SCAN", "starting_structure": "a calculated one from the Alexandria database"}, "values": {"anisotropy_constant_MJ_per_m3": 0.16, "anisotropy_energy_meV_per_magnetic_atom": 0.065, "easy_axis": "c", "direction_is_clear_of_the_k_point_error": true, "spin_magnetisation_T": 0.18, "orbital_moments_μB": {"spins along c": {"Co": 0.067}, "spins along a": {"Co": 0.058}}}, "ground_state": {"method": "r²SCAN", "program": "dft", "energy_above_hull_meV_per_atom": 40, "magnetic_order": "ferromagnetic"}, "notes_on_the_results": {"notes": ["Spin–orbit coupling is added to the collinear state by second variation. In r²SCAN the spin moments within atomic spheres are Co 1.29 μB.", "The easy axis is c. Spins at right angles to it, along a, cost 0.065 meV per magnetic atom more, so K = 0.162 MJ/m³, to within about 0.007 from the k-points and how they are summed.", "In meV per magnetic atom, the energy along a less that along c is made of +0.065 from spin–orbit coupling in second variation with smearing, −0.003 from removing the smearing and +0.004 from the dipolar fields between the atoms (without a sample's shape). Half the change in each element's spin–orbit energy is Co +0.071, Zn −0.006. That splits what two elements cause together equally between them, and would add up to the first part if second order were exact.", "Orbital moments are means over a site's atoms, projected on orthogonalised (Löwdin) atomic orbitals, in second variation, and positive where parallel to the atom's spin.", "The anisotropy field 2|K|/M would be 2.21 T and the hardness 2.45, but no field, magnetic hardness or energy product is given as a value where μ₀M is under 0.2 T.", "The dipolar part is summed over the spin density of the run without spin–orbit coupling. It leaves out each atom's field on itself, taking an atom to be all the points that lie nearest to it.", "In its projected form, r²SCAN sees the spin density only along the direction that is being tested, so a tilt of the spins away from that direction has no exchange field.", "The finest k-mesh has 5,184 points. The directions' energies are summed on it by tetrahedra, which have no smearing but converge more slowly with the k-mesh. The density, the spin and orbital moments and the elements' shares have a Gaussian smearing of 0.1 eV. The PAW data and the cutoff, of 561 eV, are the defaults of the DFT code."]}, "run_times": {"this_property": ["r²SCAN single point (5 atoms, 648 k-points, spin-polarised): 22 s on 4 vCPUs (Intel Xeon).", "NumPy and SciPy, dipolar sum over the spin density: 4 s on 4 vCPUs (Intel Xeon).", "r²SCAN single point with force-theorem magnetic anisotropy, continued from the converged state (5 atoms, 648 k-points, 5,184-point k-mesh for the non-self-consistent bands, spin-polarised): 3.3 min on 4 vCPUs (Intel Xeon).", "Together these used 15 vCPU-minutes."]}}